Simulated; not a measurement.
{"formula": "Pd2ZrSn", "space_group": "Fm-3m", "property": "relaxed structure and ground state", "method": {"name": "optB86b-vdW", "program": "VASP 6.6.1", "in_general": "The crystal is relaxed with density functional theory in VASP, a plane-wave PAW code, using optB86b-vdW, a nonlocal van der Waals functional, with spin. DFT starts from a learned potential's guess (PET-MAD or PET-OMat) where that lies near the starting structure, and from the starting structure too where the guess goes far. A few collinear magnetic orders are tried wherever a moment survives, and the relaxation keeps the starting symmetry unless such an order lowers it. All this is at 0 K, for perfectly ordered crystals, without zero-point energy, spin–orbit coupling or a Hubbard U. VASP gives the energies, forces and stresses, and our own optimiser moves the atoms and the cell, with the stress corrected for the finite cutoff."}, "values": {"volume_Å3_per_atom": 17.86, "density_g_per_cm3": 9.83, "formation_energy_eV_per_atom": -0.752, "band_gap_eV": 0.0, "magnetic_order": "none"}, "structure": {"cell": {"a": 6.587}, "sites": [["Pd", "8c", 0.25, 0.25, 0.25], ["Zr", "4a", 0, 0, 0], ["Sn", "4b", 0.5, 0.5, 0.5]], "relaxed_in": "optB86b-vdW", "starting_structure": "a calculated one from the Materials Cloud three-dimensional crystals database, as copied in the data set Massive Atomic Diversity", "before_relaxation": {"space_group": "Fm-3m", "cell": {"a": 6.542}, "sites": [["Pd", "8c", 0.25, 0.25, 0.25], ["Zr", "4a", 0, 0, 0], ["Sn", "4b", 0.5, 0.5, 0.5]]}}, "notes_on_the_results": {"notes": ["Relaxed Pd₂ZrSn: space group Fm-3m, 4 atoms in the primitive cell, 17.86 Å³ per atom, 9.83 g/cm³", "Neighbours: Pd has 4 Sn at 2.85 Å, 4 Zr at 2.85 Å and 6 Pd at 3.29 Å. Zr has 8 Pd at 2.85 Å and 6 Sn at 3.29 Å. Sn has 8 Pd at 2.85 Å and 6 Zr at 3.29 Å.", "Formation energy: −0.752 eV per atom, from fcc Pd (space group Fm-3m, ferromagnetic in optB86b-vdW, unlike the real metal), hcp Zr (space group P6_3/mmc) and white Sn (space group I4_1/amd; optB86b-vdW puts this form 23 meV per atom lower than grey Sn).", "Magnetism: no moments. No lower state came from starting with parallel spins.", "Band gap (optB86b-vdW): none, so it is a metal. The density of states at the Fermi level, averaged over about 0.1 eV, is 0.44 per eV per atom."]}, "run_times": {"this_calculation": ["VASP, optB86b-vdW single point, 3 runs (4 atoms, light settings): from 17 s (7×7×7 k-mesh) to 40 s (7×7×7 k-mesh, spin-polarised) on 16 vCPUs (AMD EPYC), summing to 88 s.", "The learned potential PET-OMat, finite-difference Hessian to precondition DFT's relaxation, 2 runs (4 atoms): 10 to 11 s each on 4 vCPUs (AMD EPYC).", "VASP, optB86b-vdW relaxation, 2 runs (4 atoms, 3 steps): 64 s (7×7×7 k-mesh) and 2.4 min (12×12×12 k-mesh) on 16 vCPUs (AMD EPYC).", "VASP, optB86b-vdW single point with band energies (4 atoms, 9×9×9 k-mesh, bands at 68 k-points): 52 s on 16 vCPUs (AMD EPYC).", "Together these used 94 vCPU-minutes."]}}